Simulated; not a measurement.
{"formula": "In2O3", "space_group": "Pbcn", "property": "spin–orbit splittings at the band edges", "method": {"name": "r²SCAN with spin–orbit coupling", "program": "dft", "known_error": "In our tests on 11 semiconductors with no atom heavier than tellurium, r²SCAN's split-off energies were typically 5% under the measured ones (in Carrier and Wei, arXiv:cond-mat/0403409), while its gaps are usually too narrow, and its spin splittings have had only one test against measurement (Sakano et al., arXiv:1205.3005)."}, "notes": ["The bands, and so the gap, were made self-consistent with spin–orbit coupling, with no atom moved.", "The crystal has an inversion, which with time reversal keeps every level twofold, so no band's spins are split.", "Coordinates of k are in the reciprocal axes of the conventional cell.", "The remaining notes are on the crystal's structure and ground state.", "The gap of an oxide of Zn, Cd, In or tetravalent Sn in r²SCAN is often half the real one."], "caution": "The crystal's structure or ground state is in some doubt; see the notes after the results.", "values": {"r²SCAN_gap_without_the_coupling_eV": 1.58, "r²SCAN_gap_with_the_coupling_eV": 1.58, "valence_top_at": "near k = (0, 0, 0.38)", "conduction_bottom_at": "Γ", "valence_spin_splitting_meV": 0, "valence_spin_splitting_coefficient_α_eV_Å": 0, "conduction_spin_splitting_meV": 0, "conduction_spin_splitting_coefficient_α_eV_Å": 0}, "measured": ["Measured on In2O3 (Ia-3): band gap 2.62 eV (single crystal, indirect forbidden, optical absorption).", "Measured on In2O3 (Ia-3): band gap 2.61 eV.", "Measured on In2O3 (bixbyite): optical gap 3.7 eV (onset of strong direct absorption, not the fundamental gap, optical absorption)."], "structure": {"cell": {"a": 7.974, "b": 5.516, "c": 5.611}, "sites": [["In", "8d", 0.1146, 0.2475, 0.0288], ["O", "4c", 0, 0.9573, 0.25], ["O", "8d", 0.1508, 0.3904, 0.3955]], "relaxed_in": "r²SCAN", "starting_structure": "a calculated one from the Materials Project"}, "ground_state": {"method": "r²SCAN", "program": "dft", "energy_above_hull_meV_per_atom": 39, "magnetic_order": "none"}, "notes_on_the_results": {"notes": ["Without the coupling, neither edge is a threefold level that lies clear of the other bands, so no split-off energy is given.", "The remaining notes are on the crystal's structure and ground state.", "The crystal lies 39 meV per atom above another structure of this formula, a measured one (COD 2310009) in space group Ia-3."]}, "run_times": {"this_property": ["r²SCAN+SOC single point with band energies (20 atoms, 36 k-points, with a search for the band edges): 4.3 min on 16 vCPUs (AMD EPYC)."]}}